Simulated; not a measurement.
{"formula": "LiDyS2", "space_group": "R-3m", "property": "large polarons", "method": {"name": "r²SCAN, by Fröhlich's model and Feynman's solution of it, from the band masses, the Born charges and the vibrations at Γ", "program": "our DFT code", "known_error": "In our tests on six simple semiconductors and halides, the electrons' coupling lay within 20% of the value that follows from measurements in five (listed by Devreese, arXiv:cond-mat/0004497) and was half of it in CuCl (whose measured phonon we took from memory), and holes, edges of d or f bands and compounds of Pb, Bi or Po weren't tested; none of those tests used our PAW files with 4f in the core."}, "notes": ["With 4f held in the core, the band edges are those of the other electrons, and the real crystal may have a 4f level between them.", "Masses are in electron masses, at the polar phonons' energy from each band edge, and α is the Fröhlich coupling. The model leaves out short-range forces, which can trap a carrier whatever its α.", "Here k is in the reciprocal vectors of the cell that is given.", "The remaining notes are on the crystal's structure and ground state.", "Dy is calculated as trivalent, with its 4f electrons held in the core, so their moment and levels are left out. Its PAW file is pslibrary's, regenerated with an added f projector that was set by agreement with VASP.", "The gap in r²SCAN is usually too narrow, but the 4f levels that are left out, above all Pr's and Tb's, can really lie inside a wide gap, and make the real one narrower still."], "caution": "The crystal's structure or ground state is in some doubt; see the notes after the results.", "values": {"electron_frohlich_coupling": 1.7, "electron_polaron_binding_meV": 74, "electron_polaron_mass_m_e": 0.66, "hole_frohlich_coupling": 2.53, "hole_polaron_binding_meV": 111, "hole_polaron_mass_m_e": 1.9, "mean_longitudinal_polar_phonon_meV": 43}, "structure": {"cell": {"a": 3.903, "c": 18.51}, "sites": [["Li", "3a", 0, 0, 0], ["Dy", "3b", 0, 0, 0.5], ["S", "6c", 0, 0, 0.2498]], "relaxed_in": "r²SCAN", "starting_structure": "a calculated one from the Materials Project"}, "ground_state": {"method": "r²SCAN", "program": "our DFT code", "energy_above_hull_meV_per_atom": 0, "magnetic_order_without_4f_moments": "none"}, "notes_on_the_results": {"notes": ["ε∞ is 5.38 and ε₀ is 18.8, and 1/ε∞ − 1/ε₀, as a mean over directions, is 0.133. The longitudinal polar modes that screen most lie at about 43 meV.", "Electrons, at the zone-boundary point k = (0, 0.5, 1): the conductivity mass is 0.46, and α uses ⟨√m⟩² = 0.51. Summed over the polar modes, α is 1.70, and with a mean phonon of 43 meV the length √(ħ/2mω) is 13.3 Å. The polaron is bound by 74.1 meV, and its mass is 0.66. With the band's anisotropy, the coupling is taken to add to the polaron's mass as α = 1.94 would in a round band. By direction and band, the masses run from about 0.30 to 1.6 or more, so one mass stands for them only roughly.", "Holes, at a point near k = (0.05, 0.05, 0.01): the conductivity mass is 0.93, and α uses ⟨√m⟩² = 1.2. Summed over the polar modes, α is 2.53, and with a mean phonon of 42 meV the length √(ħ/2mω) is 8.8 Å. The polaron is bound by 111 meV, and its mass is 1.9. With the band's anisotropy, the coupling is taken to add to the polaron's mass as α = 3.37 would in a round band. By direction and band, the masses run from about 0.42 to 3.6 or more, so one mass stands for them only roughly.", "The remaining notes are on the crystal's structure and ground state.", "Only estimates put some other structures of this formula higher, so one may still be lower. They rest partly on a stored DFT result in VASP's r²SCAN, shifted by a fit to the scale of our DFT code's r²SCAN, and partly on a structure that a learned potential relaxed, and DFT didn't."]}, "run_times": {"this_property": ["Our DFT code, r²SCAN DFPT Γ-point phonons, permittivity and Born charges with their ground state (4 atoms, 108 k-points, 864-point k-mesh for the field's response in a reduced basis, 1,176-point k-mesh for the sum of the electric susceptibility): 2.1 min on 4 vCPUs (AMD EPYC).", "Our DFT code, r²SCAN single point with band energies, 3 runs (4 atoms, 108 k-points): from 5 s (bands at 98 k-points) to 7 s (bands at 393 k-points) on 4 vCPUs, summing to 18 s.", "Together these used 9.7 vCPU-minutes."]}}